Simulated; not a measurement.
{"formula": "Ti4Fe2Ga5", "space_group": "P2/m", "property": "Bader charges", "method": {"name": "r²SCAN, with Bader's analysis of the density", "program": "our DFT code", "known_error": "In our tests on over 100 crystals, our DFT code's and VASP's mean charges of an element differed by 0.01 e in the median, and by about 0.3 e at most, in perchlorates, where our DFT code's match a calculation with all the electrons."}, "notes": ["Sites are numbered by element in the order of the structure's list, and are given only where an element's atoms differ by 0.05 e or more.", "A Bader charge is not an oxidation state: in a salt it's usually smaller, and in an alloy it also counts how the atoms share the space.", "Our own script averages the atoms' charges, and gives any maximum of the density on a bond between two like atoms of a non-metal or metalloid to those atoms.", "Electrons between the atoms, as in an electride, count as an atom's unless the density has a maximum there.", "The remaining notes are on the crystal's structure and ground state.", "r²SCAN puts the magnetic metals Cr, Fe and Co too low in energy beside many of their compounds, so one that has been made can seem unstable, most of all where that element is among its competing phases.", "r²SCAN can give a metal moments that are too large, or that the real one lacks, and can choose the wrong order."], "structure": {"cell": {"a": 6.688, "b": 3.001, "c": 8.304, "beta": 94.98}, "sites": [["Ti", "2m", 0.276, 0, 0.5609], ["Ti", "2m", 0.3208, 0, 0.1429], ["Fe", "2n", 0.4261, 0.5, 0.3614], ["Ga", "1b", 0, 0.5, 0], ["Ga", "2n", 0.0455, 0.5, 0.3244], ["Ga", "2n", 0.3343, 0.5, 0.855]], "relaxed_in": "r²SCAN", "starting_structure": "a calculated one from the Alexandria database"}, "values": {"mean_charges_e": {"Ti": 1.25, "Fe": -1.08, "Ga": -0.56}, "charges_of_unlike_sites_e": {"Ga1": -0.51, "Ga2": -0.58, "Ga3": -0.57}, "mean_basin_volumes_Å3": {"Ti": 10.7, "Fe": 15.0, "Ga": 18.7}}, "ground_state": {"method": "r²SCAN", "program": "our DFT code", "energy_above_hull_meV_per_atom": 84, "magnetic_order": "ferromagnetic"}, "run_times": {"this_property": ["Our DFT code, r²SCAN single point with Bader charges (11 atoms, 576 k-points, spin-polarised): 1.9 min on 16 vCPUs (AMD EPYC)."]}}